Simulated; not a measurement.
{"material": "amorphous Ti₅₀Cu₂₉B₂₁", "nominal_atomic_percent": {"B": 21.0, "Cu": 29.0, "Ti": 50.0}, "how_its_cells_were_made": "The learned potential PET-MAD-S 1.6 cooled 6 melts of about 100 atoms (starting temperature 2900 to 3000 K) at 79 to 82 K/ps, with its pressure corrected to DFT's, to 45% of their starting temperature, and then to 300 K in a few ps. VASP, in r²SCAN at one k-point, without spin, then relaxed each glass's atoms and volume at 0 K. So fast a quench leaves more disorder than a real glass has, and the composition may really crystallise or unmix.", "cell": "Number 5 of 6. One cell's values scatter about the glass's.", "atoms_in_the_cell": {"B": 21, "Cu": 29, "Ti": 50}, "structure": {"method": "A learned potential's quench, relaxed in r²SCAN by VASP.", "cubic_cell_side_angstrom": 10.95, "positions_angstrom": {"B": [[3.32, 8.29, 7.86], [0.21, 10.18, 1.23], [10.63, 9.54, 8.83], [1.15, 9.72, 9.79], [4.11, 6.39, 0.94], [3.32, 6.26, 2.41], [4.34, 3.97, 6.33], [1.87, 8.57, 10.85], [4.29, 10.26, 0.75], [1.2, 8.83, 1.57], [9.51, 10.24, 0.86], [6.11, 10.28, 8.81], [7.02, 3.58, 9.95], [5.5, 9.86, 1.93], [4.12, 0.73, 10.82], [7.18, 2.21, 0.01], [0.28, 9.18, 4.81], [6.35, 1.97, 1.47], [5.5, 2.68, 5.78], [4.99, 1.21, 5.0], [6.57, 0.35, 2.32]], "Cu": [[0.93, 2.57, 10.81], [10.8, 5.32, 7.24], [2.08, 4.74, 2.94], [10.84, 9.15, 6.78], [2.16, 9.03, 5.98], [9.49, 5.98, 0.36], [7.37, 5.21, 3.33], [7.34, 9.41, 7.33], [3.33, 0.11, 5.04], [5.0, 1.0, 8.86], [10.51, 3.05, 5.93], [0.21, 5.09, 4.58], [7.96, 7.57, 3.82], [0.91, 2.76, 3.87], [8.33, 5.03, 9.34], [3.9, 8.56, 4.46], [1.6, 6.69, 6.17], [2.41, 2.5, 1.84], [9.27, 3.36, 7.99], [1.97, 5.34, 8.39], [2.79, 1.7, 9.54], [7.39, 6.62, 1.39], [1.54, 1.61, 5.92], [8.27, 0.44, 3.81], [3.78, 3.9, 8.61], [7.83, 7.3, 10.1], [9.43, 2.96, 10.45], [7.03, 6.11, 7.64], [10.24, 7.31, 5.22]], "Ti": [[8.75, 5.23, 5.86], [7.71, 4.01, 1.17], [6.1, 4.8, 5.24], [3.44, 6.95, 9.85], [3.37, 8.56, 1.76], [0.09, 5.09, 9.8], [8.71, 9.36, 5.36], [5.91, 10.13, 4.19], [7.68, 1.53, 8.95], [6.21, 3.67, 7.82], [10.41, 8.4, 10.88], [2.81, 4.43, 0.1], [8.47, 1.17, 1.42], [5.67, 7.99, 8.61], [3.77, 5.85, 4.63], [3.73, 1.88, 7.01], [10.89, 3.99, 1.6], [2.1, 0.04, 0.54], [2.08, 4.16, 6.15], [6.24, 0.1, 0.06], [6.26, 7.6, 5.7], [6.44, 2.33, 3.68], [4.88, 4.41, 2.21], [9.7, 0.41, 7.51], [5.6, 8.29, 0.19], [3.61, 9.73, 9.6], [1.42, 6.57, 0.94], [9.2, 3.27, 3.62], [4.37, 0.94, 2.33], [9.73, 6.18, 2.79], [7.68, 9.24, 1.79], [8.3, 9.8, 9.68], [1.68, 10.33, 3.35], [6.48, 0.69, 6.63], [10.93, 1.22, 2.09], [10.58, 0.47, 10.16], [10.55, 0.47, 4.88], [1.57, 10.82, 7.89], [9.33, 7.53, 8.08], [5.04, 2.79, 10.73], [1.26, 7.83, 8.66], [4.22, 6.21, 7.22], [10.14, 9.19, 2.9], [8.03, 2.46, 5.96], [3.61, 2.92, 4.31], [5.51, 7.23, 2.84], [0.74, 2.65, 8.25], [4.61, 9.78, 6.86], [5.75, 5.5, 10.36], [1.47, 7.43, 3.6]]}}, "density": {"method": "The volume that VASP's r²SCAN gave after the learned potential's quench.", "known_error": "Against 31 measured amorphous metals it was 3% high on average, and its root-mean-square error in a change was 9%.", "g_per_cm3": 5.64}, "resistivity": {"method": "Calculated by the Kubo–Greenwood formula, in r²SCAN without spin, by our plane-wave PAW DFT code, at 500 eV on a shifted 3×3×3 mesh. The formula's delta function is broadened to a half-width of 0.1 eV at 1/e of its height. The conductivity is averaged over the axes. The structure is VASP's relaxed one, with no thermal motion, so the temperature enters only by the Fermi function. Spin–orbit coupling, localisation beyond the cell, and a real sample's impurities, voids and surfaces are left out.", "known_error": "It narrowly missed our bar on 93 measured amorphous metals with under 40% of Mn, Fe and Co. It was about 10% low on average, and the root-mean-square error of the logarithm was 26% (32% among films), against 53% for one constant. By a split made afterwards, the 71 that are based on transition metals give 21% against 28%, with 83% of clearly different pairs in the right order, where our bar is 85%. All ten that measure over 300 µΩ cm came out at 0.4 to 0.7 of that. Only one of the 93 held nitrogen, and none was a boride or phosphide of an early transition metal.", "at_300_k_microohm_cm": 204.0, "at_other_broadenings_microohm_cm": {"0.05 eV": 209.0, "0.2 eV": 197.0, "0.4 eV": 191.0}, "notes_on_the_results": {"cautions": ["The ten checked alloys that were calculated at over 200 µΩ cm came out at 0.5 to 1.4 of their measured values, and mostly too low."]}}, "density_of_states": {"method": "Our sums over the same levels, in r²SCAN without spin, by our plane-wave PAW DFT code, each broadened by exp(−x²/s²) with s = 0.15 eV, and counting both spins.", "known_error": "It wasn't checked against measurements. A measured Sommerfeld coefficient is larger than the bare one, by the electrons' coupling to vibrations and spins.", "at_the_fermi_level_per_ev_and_atom": 0.77}, "run_times": ["r²SCAN ground state and Kubo–Greenwood sums in our DFT code (100 atoms): 213 s on 16 vCPUs (AMD EPYC)."]}